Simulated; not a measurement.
{"step": "a step that breaks Cl209–H210 and forms Si131–Cl209 and O190–H210, which the search gave in place of Si–O + HCl → Si–Cl + H–O", "site": "one of the stack's own Si–O bonds", "place": "0.8 Å into the amorphous SiO₂ from interface 1, strained Si₀.₇₅Ge₀.₂₅(001) under SiO₂", "stack": "SiO₂ on strained Si₀.₇₅Ge₀.₂₅(001)", "model": "The clean cell has 208 atoms and is 10.9 × 10.9 Å in the plane. It repeats 18 Å of Si₀.₇₅Ge₀.₂₅ and 12 Å of amorphous SiO₂, with no vacuum. In the plane the Si₀.₇₅Ge₀.₂₅ has r²SCAN's lattice constant of Si (a = 5.444 Å). The alloy is ordered, but its atoms that bond to the film's anions are all Si, and so are those that bear H. Its band edges are those of a 16-atom cell of another order, which in r²SCAN lay within 0.06 eV (about 10% of the gap) of the mean of six random 64-atom ones. The film is one small, fully bonded network of about 2.2 g/cm³, which stands in for the glass. The channel's atoms with one, two and three bonds to O number 2, 5 and 2 at interface 1, and 2, 5 and 0 at interface 2. The cell has the bonds of a model of SiO₂ on Si(001). That is one of 48 networks that were annealed by switching bonds under a model of springs, with six H atoms on chosen sorts of site. The learned potential PET-MAD relaxed the lowest, and r²SCAN chose among eight for a low energy, a clean gap, a small field in the channel and a usual density. The cell was aged until 47 anneals and pushes with PET-MAD proposed nothing that r²SCAN put 0.01 eV lower. r²SCAN then relaxed its atoms and its period. A real interface has many local structures, and this is only one. The disorder of so small a cell leaves a built-in field of about 0.5 V/nm in the film, in HSE06, which shifts its levels with depth. The alloy's order has two planes of pure Si and two of half Ge in turn, which a trend with depth will follow. The three planes beside interface 2 have no Ge.", "method": "Plane-wave PAW DFT in our DFT code, with waves that fade out about a cutoff of 510 eV and end at 561, the one k-point (¼, ¼, ¼) and 0.01 eV of Gaussian smearing. A model of springs sketched routes for this step, with its possible partners and the sides from which they meet. PET-MAD and another learned potential followed those, and proposed 6 routes. The meta-GGA r²SCAN took a single point at each one's top, and relaxed the ends of each, with all atoms free in a fixed lattice. It ran a climbing-image nudged elastic band of five inner images on 3 of them, and the one with about the lowest top is given, with a preference for the named bonds and for low ends. The screened hybrid HSE06 then relaxed that route's ends and band again. The values in the double range-separated hybrid HISS are single points on HSE06's structures. The values in r²SCAN+rVV10 and the GGA RPBE are single points on r²SCAN's structures. The periodic images of each stage's fitted dipole are removed by this study's own model of layered dielectrics. Every functional's start, top and end were solved with a search for lower electronic states. This is one step at one site of one model, and another mechanism can be lower. The energies have no vibrations, tunnelling or temperature.", "known_errors": "Against 10 measured activation energies of H₂'s reaction with dangling bonds and of the H's loss, with zero-point terms, HSE06 was 0.35 eV off on average (16% of their size). That missed our marks, but beat predicting no change between like cases. The others' mean misses were: HISS 0.36 eV (17%), r²SCAN 0.39 eV (18%). At the Si and Ge of a channel, its barriers counted from H₂ in the gas were on average 0.33 eV too low (21%), and its energies to free an H atom 0.48 eV too high (18%). Some of the measured barriers count from H₂ dissolved in the oxide, which could move that first error by 0.1 eV (6%) either way. Those are all in Si, SiGe, SiC or SiO₂, and no other material's, passivant's or step's energy was checked. In 162 cases drawn at random, a wider search from another seed found a top over 0.1 eV lower in r²SCAN for 11, by up to 1.05 eV (65% of its barrier). In 124 cases, VASP's r²SCAN barrier on the same structures differed by 0.01 eV on average (0.9%).", "notes": ["The path was begun for the named step, so a more direct one between these ends can be much lower.", "In HSE06 and r²SCAN the step between the relaxed ends differs from its name, as Si131–O190 is bonded at both ends."], "conventions": "The reaction energy is the end's less the start's. Each is this route's own local minimum, with the reactants or the products side by side, and their lowest form can lie well under it. Atoms keep their numbers in the clean stack, but for added ones and the site's own H, which follow those, and z runs across the layers. Each near atom is given in one periodic image, so a bond may cross the cell's edge. An IAO charge is an atom's charge in our DFT code's intrinsic atomic orbitals.", "bonds_in_HSE06": {"broken": ["Cl209–H210"], "formed": ["Si131–Cl209", "O190–H210"]}, "barrier_eV": {"HSE06": 1.28, "HISS": 1.4, "r²SCAN": 1.32, "r²SCAN+rVV10": 1.3, "RPBE": 1.19}, "reverse_barrier_eV": {"HSE06": 0.1, "HISS": 0.1, "r²SCAN": 0.08, "r²SCAN+rVV10": 0.08, "RPBE": 0.06}, "reaction_energy_eV": {"HSE06": 1.18, "HISS": 1.3, "r²SCAN": 1.24, "r²SCAN+rVV10": 1.22, "RPBE": 1.13}, "eV over the neutral site alone and HCl in the gas": {"start": {"HSE06": 0.82, "HISS": 0.74, "r²SCAN": 0.57, "r²SCAN+rVV10": 0.27, "RPBE": 1.35}, "top": {"HSE06": 2.1, "HISS": 2.14, "r²SCAN": 1.89, "r²SCAN+rVV10": 1.57, "RPBE": 2.54}, "end": {"HSE06": 2.0, "HISS": 2.04, "r²SCAN": 1.8, "r²SCAN+rVV10": 1.49, "RPBE": 2.48}}, "agreement_of_the_functionals": {"spread_of_the_barrier": "0.21 eV, or 16% of HSE06's barrier", "all_give_the_reaction_energy_one_sign": true}, "paths": {"HSE06": {"distance_along_it_angstrom": [0.0, 0.86, 1.74, 2.67, 3.7, 4.64, 5.46], "uncorrected_energy_eV": [0.0, 0.16, 0.74, 1.02, 1.17, 1.28, 1.18], "lengths_angstrom": {"Si131–O190": [1.63, 1.64, 1.72, 1.73, 1.74, 1.74, 1.79], "Si131–Cl209": [3.61, 3.33, 3.29, 3.28, 3.14, 2.8, 2.29], "O190–H210": [1.94, 1.6, 1.02, 0.97, 0.97, 0.98, 0.97], "Cl209–H210": [1.29, 1.32, 1.94, 2.86, 3.62, 3.68, 3.56]}}, "r²SCAN": {"distance_along_it_angstrom": [0.0, 0.94, 1.85, 2.71, 3.43, 4.61, 5.34], "uncorrected_energy_eV": [0.0, 0.19, 0.82, 1.04, 1.15, 1.32, 1.24], "lengths_angstrom": {"Si131–O190": [1.63, 1.65, 1.73, 1.74, 1.74, 1.75, 1.8], "Si131–Cl209": [3.59, 3.29, 3.31, 3.28, 3.2, 2.77, 2.3], "O190–H210": [1.92, 1.57, 1.01, 0.98, 0.98, 0.98, 0.98], "Cl209–H210": [1.3, 1.34, 2.1, 2.94, 3.52, 3.68, 3.57]}}}, "hydrogen's_vibrations_in_r²SCAN": {"moving_atoms_with_all_others_held": ["H210"], "harmonic_modes_per_cm": {"start": [376, 569, 2675], "top": [472, 1174, 3459], "end": [531, 1131, 3480]}, "note": "The top's unstable mode needs atoms that are held here, so it isn't among these, and the top's zero-point term keeps a mode too many.", "zero_point_energy_to_add_eV": {"barrier": {"H": 0.092, "D": 0.065}, "reverse_barrier": {"H": -0.002, "D": -0.002}, "reaction_energy": {"H": 0.094, "D": 0.067}}}, "rates": {"about": "Estimates as (kT/h) exp(−barrier/kT), with any zero-point term above, and with no entropy or tunnelling. They are for atoms that already lie as at that end, so the supply of a reactant isn't in them. A barrier under 0.15 eV has none, nor has a path with no top between its ends, or an end that is held or that lies over a dip. The isotope ratio is from the harmonic partition functions of the modes above. An error of 0.1 eV is a factor of 18 at 125 °C, and of 6 at 400 °C.", "forward at 125 °C": {"log10_per_second": {"HSE06": -4.4, "HISS": -6.0, "r²SCAN": -5.0, "r²SCAN+rVV10": -4.7, "RPBE": -3.3}, "spread_in_decades": 2.7, "rate_over_that_with_D_for_every_moving_H": 0.5}, "forward at 400 °C": {"log10_per_second": {"HSE06": 2.9, "HISS": 2.0, "r²SCAN": 2.6, "r²SCAN+rVV10": 2.7, "RPBE": 3.5}, "spread_in_decades": 1.5, "rate_over_that_with_D_for_every_moving_H": 0.7}}, "electrons_in_HSE06": {"gap of Si₀.₇₅Ge₀.₂₅, eV": 0.91, "start": {"iao_charges": {"Cl209": -0.16, "H210": 0.23, "Si131": 1.82, "O190": -0.89}}, "top": {"iao_charges": {"Cl209": -0.52, "H210": 0.43, "Si131": 1.79, "O190": -0.72}}, "end": {"iao_charges": {"Cl209": -0.43, "H210": 0.43, "Si131": 1.69, "O190": -0.72}}}, "ends_in_HSE06": {"start": [{"atom": "Cl209", "bonds_angstrom": {"H210": 1.292}}, {"atom": "H210", "bonds_angstrom": {"Cl209": 1.292}}, {"atom": "Si131", "bonds_angstrom": {"O204": 1.615, "O196": 1.616, "O191": 1.623, "O190": 1.631}, "bond_angles_degrees": [106.5, 106.7, 108.7, 109.3, 112.6, 112.8]}, {"atom": "O190", "bonds_angstrom": {"Si131": 1.631, "Si99": 1.65}, "bond_angles_degrees": [144.8]}], "end": [{"atom": "Cl209", "bonds_angstrom": {"Si131": 2.29}}, {"atom": "H210", "bonds_angstrom": {"O190": 0.973}}, {"atom": "Si131", "bonds_angstrom": {"O204": 1.622, "O196": 1.631, "O191": 1.698, "O190": 1.793, "Cl209": 2.29}}, {"atom": "O190", "bonds_angstrom": {"H210": 0.973, "Si99": 1.784, "Si131": 1.793}, "bond_angles_degrees": [106.0, 110.2, 131.4]}]}, "near_atoms_in_HSE06_angstrom": {"start": {"H210": [1.73, 2.79, 0.69], "O190": [0.58, 1.52, -0.22], "O191": [-1.83, 0.69, 0.48], "Si131": [-0.83, 1.97, 0.46], "Si99": [1.28, 0.88, -1.57], "H109": [-1.82, -1.69, -0.4], "O208": [2.49, -0.09, -1.05], "Ge91": [-0.31, -0.29, -2.89], "Si102": [-1.34, -2.08, -1.74], "O166": [1.07, -0.67, 2.96], "O204": [-0.49, 2.51, 1.94], "O196": [-1.44, 3.22, -0.36], "Si125": [-3.42, 0.29, 0.69], "Cl209": [2.12, 3.93, 1.14], "O183": [2.6, 1.55, 3.03], "O197": [-0.26, -4.41, 0.14], "Si92": [2.31, 2.45, -3.0], "Si104": [-2.02, 4.03, -1.66], "O200": [4.36, 1.83, 1.1], "Si134": [-0.64, 3.8, 2.92], "Si117": [4.13, 1.97, 2.7], "O107": [0.5, -4.85, -2.31], "Si100": [3.54, 3.92, -1.69], "O179": [-2.23, 4.05, 3.09], "O192": [-0.02, 5.21, 2.42], "Si105": [4.85, 2.91, -0.06], "H106": [2.63, 5.0, -1.23], "O206": [4.51, 3.49, 3.15], "O172": [4.02, -4.93, 2.36], "O174": [5.42, 4.2, 0.8], "Si135": [5.08, 4.74, 2.3]}, "top, those over 0.1 Å from the start": {"H210": [0.0, 0.0, 0.0], "O190": [0.35, 0.9, -0.13], "O191": [-1.92, 0.72, 0.62], "Si99": [1.36, 0.86, -1.63], "H109": [-1.74, -1.6, -0.43], "O204": [-0.48, 2.44, 2.02], "O196": [-1.44, 3.12, -0.38], "Cl209": [1.51, 3.36, 0.04], "O183": [2.5, 1.57, 3.02], "Si117": [4.03, 1.99, 2.7], "Si100": [3.41, 4.0, -1.51], "O179": [-2.13, 4.05, 3.18], "O192": [0.1, 5.12, 2.31], "H106": [2.84, 5.32, -1.14], "O206": [4.38, 3.52, 3.12]}, "end, those over 0.1 Å from the start": {"H210": [-0.01, -0.03, 0.05], "O190": [0.4, 0.84, -0.12], "O191": [-1.82, 0.73, 0.63], "Si131": [-0.75, 2.05, 0.52], "Si99": [1.35, 0.79, -1.63], "H109": [-1.74, -1.62, -0.44], "O208": [2.55, -0.17, -1.09], "O204": [-0.49, 2.43, 2.07], "O196": [-1.73, 3.09, -0.29], "Cl209": [1.0, 3.37, -0.14], "O183": [2.5, 1.58, 3.01], "O200": [4.24, 1.85, 1.07], "Si134": [-0.54, 3.77, 2.98], "Si117": [4.02, 1.99, 2.68], "O179": [-2.11, 4.07, 3.23], "O192": [0.11, 5.11, 2.33], "H106": [2.75, 5.08, -1.07], "O206": [4.38, 3.52, 3.09]}}, "other_routes_in_r²SCAN": ["Its top lies 0.01 eV over the given one's, and in it Si131–O190 doesn't change as named, Si99–Cl209 also forms and Si131–Cl209 doesn't change as named.", "Its top lies 0.06 eV over the given one's, and in it Si131–O190 doesn't change as named."], "run_times": ["r²SCAN relaxation in our DFT code (208 atoms): 37 s on 16 vCPUs (AMD EPYC).", "r²SCAN single point with a search for lower states in our DFT code, 4 runs (208 to 210 atoms): 92 to 226 s each on 16 vCPUs (AMD EPYC, Intel Xeon).", "sketches of the reaction's routes from a model of springs: 4 s on 2 vCPUs (AMD EPYC).", "searches for saddles and their ends with a learned potential, and not DFT (210 atoms): 44 s on one shared H100.", "r²SCAN single point in our DFT code, 6 runs (210 atoms): 27 to 62 s each on 16 vCPUs (AMD EPYC, AMD EPYC 9755, Intel Xeon, Intel Xeon 6975P-C).", "r²SCAN relaxation of a reaction's end in our DFT code, 12 runs (210 atoms): 51 to 200 s each on 16 vCPUs (AMD EPYC, AMD EPYC 9755, Intel Xeon, Intel Xeon 6975P-C).", "search of the reaction's routes with the learned potential PET-MAD (210 atoms): 602 s on 16 vCPUs (AMD EPYC).", "r²SCAN elastic band in our DFT code, 3 runs (210 atoms): 615 to 1,255 s each on 16 vCPUs (AMD EPYC, Intel Xeon, Intel Xeon 6975P-C).", "HSE06 relaxation in our DFT code (208 atoms): 221 s on 16 vCPUs (AMD EPYC).", "HSE06 single point with a search for lower states in our DFT code, 4 runs (208 to 210 atoms): 30 to 34 s each on one H100.", "HSE06 relaxation of a reaction's end in our DFT code, 2 runs (210 atoms): 215 to 306 s each on 16 vCPUs (AMD EPYC, Intel Xeon 6975P-C).", "HSE06 elastic band in our DFT code (210 atoms): 78 s on one H100.", "HISS single point with a search for lower states in our DFT code, 3 runs (210 atoms): 45 to 48 s each on one H100.", "HISS single point with a search for lower states in our DFT code (208 atoms): 58 s on one H200.", "RPBE single point with a search for lower states in our DFT code, 4 runs (208 to 210 atoms): 51 to 94 s each on 16 vCPUs (AMD EPYC).", "r²SCAN+rVV10 single point with a search for lower states in our DFT code, 4 runs (208 to 210 atoms): 75 to 119 s each on 16 vCPUs (AMD EPYC, Intel Xeon).", "r²SCAN displacements of hydrogen in our DFT code, 3 runs (210 atoms): 110 to 165 s each on 16 vCPUs (AMD EPYC, Intel Xeon 6975P-C)."]}